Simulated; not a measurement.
{"material": "monolayer WS₂ on ZrSiS", "family": "contacts to monolayer semiconductors", "design": {"channel": "WS2", "contact": "ZrSiS", "face": null}, "system": "monolayer WS₂ on ZrSiS", "channel": "WS₂", "contact": "ZrSiS", "contact_structure": "ZrSiS type", "contact_face": "(001)", "method": "One unstrained sheet on a slab of the contact, relaxed in r²SCAN+rVV10 by our DFT code, with 0.1 eV of Gaussian smearing, from a structure that the learned potential PET-MAD had chosen and relaxed. The free sheet's HSE06 band edges, with spin–orbit shifts from r²SCAN in VASP, are placed by the electrostatic potential at the sheet's innermost atoms. The values are the cells' weighted mean.", "check_against_measurements": {"summary": "Against published spectra of 18 monolayers on clean conductors (such as those of Bruix et al.), hole barriers were 0.20 eV off (root mean square, and 0.64 at worst), and the change from one channel to another 0.13 eV off, while three monolayer transistors' electron barriers (Xing et al. and Liu et al.) were 0.16 to 0.63 eV under the calculated ones. The change from one contact to another is much less sure: in those spectra it was 0.23 eV off, no better than predicting no change (0.20), and in devices, mostly of thicker flakes that were calculated as one sheet, it was 0.34 eV off against 0.42, a gain that rests on one laboratory's series, with only 5 of 14 large calculated changes measured at half their size or more. One more measured contact gave no result, as its relaxation didn't settle. A later comparison, with one spectrum each of MoSSe, WSSe, PtTe₂, phosphorene, arsenene and PbI₂ (such as that of Sakano et al.), was worse: their hole barriers were 0.38 eV off (0.73 for phosphorene), and a change of channel 0.41 eV, against 0.73 for predicting none. Beyond those, only the dichalcogenides of Mo and W, PtSe₂, InSe and GaSe were compared. The other properties, the metallic compounds and most of the other contacts weren't.", "properties": {"electron barrier": {"bar": "missed, with an error of 0.23 eV in a change of contact in spectra, against 0.20 for predicting no change, though it met the bar in devices and, over all the spectra, for a change of channel", "least_change_taken_as_resolved": "0.45 eV"}, "hole barrier": {"bar": "missed, with an error of 0.23 eV in a change of contact in spectra, against 0.20 for predicting no change, though it met the bar in devices and, over all the spectra, for a change of channel", "least_change_taken_as_resolved": "0.45 eV"}}, "failed": {"a barrier's change between two contacts, against spectra": "an error in a change of 0.23 eV, against a bar of 0.40 and 0.20 for predicting no change, though it beat that against devices"}}, "limits": "This is an ideal, clean and static contact to an undoped sheet, unlike a metal that is evaporated straight onto one. The free sheet's edges are moved rigidly, which leaves out the contact's screening of the gap and the mixing of their states. Barriers read from transistors can be far lower. Only pure Fe, Co and Ni have spin, and no charge density wave is looked for, though a contact's free top layer can relax into one. The sheet can shift one thin slab's work function by up to about 0.3 eV.", "definitions": "The electron barrier is the sheet's conduction edge less the Fermi level, and the hole barrier the Fermi level less its valence edge. The spacing is between the two facing planes of atoms. The work of separation parts the two without letting either relax.", "free_sheet": {"structure": "2H", "lattice_A": [3.17, 3.17], "ionisation_energy_eV": 5.89, "electron_affinity_eV": 3.823}, "values": {"electron_barrier_eV": 1.066, "hole_barrier_eV": 1.0, "work_function_of_slab_underside_eV": 4.84, "vacuum_level_change_on_adding_sheet_eV": 0.06, "rigid_work_of_separation_J_per_m2": 0.293, "spacing_between_outer_planes_A": 3.324}, "cells": [{"contact_thickness": "2 layers", "contact_strains": [0.0197, -0.0127], "area_A2": 139.2, "weight": 1, "values": {"electron_barrier_eV": 1.066, "hole_barrier_eV": 1.0, "work_function_of_slab_underside_eV": 4.84, "vacuum_level_change_on_adding_sheet_eV": 0.06, "rigid_work_of_separation_J_per_m2": 0.293, "spacing_between_outer_planes_A": 3.324}, "largest_force_eV_per_A": 0.003, "structure_from_learned_potential": {"cell_A": [[-3.17, 10.98, 0.0], [-12.678, 0.0, 0.0], [0.0, 0.0, 34.935]], "symbols": ["W", "S", "S", "W", "S", "S", "W", "S", "S", "W", "S", "S", "W", "S", "S", "W", "S", "S", "W", "S", "S", "W", "S", "S", "W", "S", "S", "W", "S", "S", "W", "S", "S", "W", "S", "S", "W", "S", "S", "W", "S", "S", "W", "S", "S", "W", "S", "S", "S", "S", "S", "S", "S", "S", "S", "S", "S", "S", "S", "Zr", "Zr", "Zr", "Zr", "Zr", "Zr", "Zr", "Zr", "Zr", "Zr", "Zr", "Si", "Si", "Si", "Si", "Si", "Si", "Si", "Si", "Si", "Si", "Si", "Si", "Si", "Si", "Si", "Si", "Si", "Si", "Si", "Si", "Si", "Si", "Zr", "Zr", "Zr", "Zr", "Zr", "Zr", "Zr", "Zr", "Zr", "Zr", "Zr", "S", "S", "S", "S", "S", "S", "S", "S", "S", "S", "S", "S", "S", "S", "S", "S", "S", "S", "S", "S", "S", "S", "Zr", "Zr", "Zr", "Zr", "Zr", "Zr", "Zr", "Zr", "Zr", "Zr", "Zr", "Si", "Si", "Si", "Si", "Si", "Si", "Si", "Si", "Si", "Si", "Si", "Si", "Si", "Si", "Si", "Si", "Si", "Si", "Si", "Si", "Si", "Si", "Zr", "Zr", "Zr", "Zr", "Zr", "Zr", "Zr", "Zr", "Zr", "Zr", "Zr", "S", "S", "S", "S", "S", "S", "S", "S", "S", "S", "S"], "positions_A": [[-16.329, 6.746, 26.328], [-16.332, 8.574, 27.891], [-16.325, 8.577, 24.763], [-17.914, 9.49, 26.332], [-17.912, 11.32, 27.893], [-17.918, 11.322, 24.765], [-19.5, 12.235, 26.34], [-19.492, 14.067, 27.899], [-19.508, 14.066, 24.774], [-21.086, 14.979, 26.349], [-21.072, 16.813, 27.907], [-21.097, 16.808, 24.785], [-13.159, 6.747, 26.349], [-13.171, 8.575, 27.916], [-13.143, 8.582, 24.797], [-14.745, 9.491, 26.341], [-14.755, 11.319, 27.907], [-14.728, 11.325, 24.786], [-16.33, 12.235, 26.333], [-16.339, 14.063, 27.9], [-16.315, 14.068, 24.776], [-17.914, 14.98, 26.33], [-17.921, 16.808, 27.894], [-17.903, 16.812, 24.767], [-9.99, 6.746, 26.373], [-9.99, 8.577, 27.936], [-9.99, 8.573, 24.811], [-11.574, 9.492, 26.371], [-11.579, 11.323, 27.933], [-11.572, 11.321, 24.81], [-13.159, 12.238, 26.364], [-13.167, 14.067, 27.927], [-13.154, 14.07, 24.804], [-14.744, 14.982, 26.356], [-14.754, 16.81, 27.922], [-14.732, 16.818, 24.801], [-6.822, 6.743, 26.361], [-6.807, 8.58, 27.916], [-6.835, 8.569, 24.798], [-8.407, 9.488, 26.369], [-8.394, 11.325, 27.923], [-8.417, 11.31, 24.804], [-9.991, 12.234, 26.372], [-9.982, 14.069, 27.927], [-9.997, 14.056, 24.807], [-11.575, 14.979, 26.372], [-11.57, 16.812, 27.932], [-11.578, 16.804, 24.811], [-6.048, 8.983, 21.341], [-4.03, 5.986, 21.347], [-2.015, 2.991, 21.349], [0.001, -0.003, 21.344], [-10.946, 9.977, 21.349], [-8.931, 6.99, 21.348], [-6.915, 3.999, 21.342], [-4.897, 1.003, 21.339], [-13.83, 7.979, 21.342], [-11.811, 4.981, 21.341], [-9.792, 1.987, 21.343], [-6.48, 6.487, 20.385], [-4.463, 3.493, 20.39], [-2.445, 0.498, 20.392], [-3.598, 8.482, 20.394], [-11.377, 7.484, 20.385], [-9.361, 4.49, 20.387], [-7.344, 1.496, 20.386], [-8.498, 9.482, 20.385], [-1.581, 5.488, 20.392], [-12.242, 2.493, 20.389], [-13.395, 10.478, 20.384], [-5.041, 7.486, 18.218], [-3.024, 4.491, 18.218], [-1.007, 1.497, 18.218], [-14.839, 9.482, 18.217], [-9.94, 8.484, 18.216], [-7.923, 5.49, 18.216], [-5.906, 2.496, 18.217], [-7.058, 10.481, 18.217], [-12.822, 6.487, 18.217], [-10.804, 3.493, 18.217], [-8.787, 0.498, 18.216], [-7.492, 7.984, 18.226], [-5.474, 4.989, 18.227], [-3.457, 1.995, 18.228], [-4.61, 9.98, 18.228], [-12.39, 8.981, 18.226], [-10.372, 5.987, 18.227], [-8.356, 2.993, 18.227], [-9.509, 10.978, 18.227], [-2.593, 6.985, 18.228], [-13.254, 3.991, 18.228], [-11.237, 0.996, 18.227], [-6.051, 8.983, 16.052], [-4.034, 5.989, 16.052], [-2.017, 2.994, 16.052], [0.0, 0.0, 16.052], [-10.949, 9.982, 16.052], [-8.932, 6.987, 16.052], [-6.915, 3.993, 16.052], [-4.898, 0.998, 16.052], [-13.831, 7.985, 16.052], [-11.814, 4.991, 16.052], [-9.797, 1.996, 16.052], [-6.483, 6.488, 15.166], [-4.466, 3.494, 15.166], [-2.449, 0.499, 15.166], [-3.602, 8.484, 15.166], [-11.382, 7.486, 15.166], [-9.365, 4.492, 15.166], [-7.348, 1.497, 15.166], [-8.5, 9.482, 15.166], [-1.585, 5.49, 15.166], [-12.246, 2.495, 15.166], [-13.398, 10.481, 15.166], [-6.051, 8.983, 13.184], [-4.034, 5.989, 13.184], [-2.017, 2.994, 13.184], [0.0, 0.0, 13.184], [-10.949, 9.982, 13.184], [-8.932, 6.987, 13.184], [-6.915, 3.993, 13.184], [-4.898, 0.998, 13.184], [-13.831, 7.985, 13.184], [-11.814, 4.991, 13.184], [-9.797, 1.996, 13.184], [-6.483, 6.488, 12.298], [-4.466, 3.494, 12.298], [-2.449, 0.499, 12.298], [-3.602, 8.484, 12.298], [-11.382, 7.486, 12.298], [-9.365, 4.492, 12.298], [-7.348, 1.497, 12.298], [-8.5, 9.482, 12.298], [-1.585, 5.49, 12.298], [-12.246, 2.495, 12.298], [-13.398, 10.481, 12.298], [-5.042, 7.486, 10.126], [-3.026, 4.492, 10.126], [-1.008, 1.497, 10.126], [-14.839, 9.482, 10.126], [-9.941, 8.484, 10.126], [-7.924, 5.49, 10.126], [-5.907, 2.495, 10.126], [-7.059, 10.481, 10.126], [-12.822, 6.488, 10.126], [-10.805, 3.494, 10.126], [-8.788, 0.499, 10.126], [-7.492, 7.985, 10.126], [-5.475, 4.991, 10.126], [-3.458, 1.996, 10.126], [-4.61, 9.982, 10.126], [-12.39, 8.983, 10.126], [-10.373, 5.989, 10.126], [-8.356, 2.994, 10.126], [-9.509, 10.98, 10.126], [-2.593, 6.987, 10.126], [-13.254, 3.993, 10.126], [-11.238, 0.998, 10.126], [-6.051, 8.983, 7.956], [-4.034, 5.989, 7.956], [-2.017, 2.994, 7.956], [0.0, 0.0, 7.956], [-10.949, 9.982, 7.956], [-8.932, 6.987, 7.956], [-6.915, 3.993, 7.956], [-4.898, 0.998, 7.956], [-13.831, 7.985, 7.956], [-11.814, 4.991, 7.956], [-9.797, 1.996, 7.956], [-6.483, 6.488, 7.0], [-4.466, 3.494, 7.0], [-2.449, 0.499, 7.0], [-3.602, 8.484, 7.0], [-11.382, 7.486, 7.0], [-9.365, 4.492, 7.0], [-7.348, 1.497, 7.0], [-8.5, 9.482, 7.0], [-1.585, 5.49, 7.0], [-12.246, 2.495, 7.0], [-13.398, 10.481, 7.0]]}, "structure_after_dft": {"cell_A": [[-3.17, 10.98, 0.0], [-12.678, 0.0, 0.0], [0.0, 0.0, 34.935]], "symbols": ["W", "S", "S", "W", "S", "S", "W", "S", "S", "W", "S", "S", "W", "S", "S", "W", "S", "S", "W", "S", "S", "W", "S", "S", "W", "S", "S", "W", "S", "S", "W", "S", "S", "W", "S", "S", "W", "S", "S", "W", "S", "S", "W", "S", "S", "W", "S", "S", "S", "S", "S", "S", "S", "S", "S", "S", "S", "S", "S", "Zr", "Zr", "Zr", "Zr", "Zr", "Zr", "Zr", "Zr", "Zr", "Zr", "Zr", "Si", "Si", "Si", "Si", "Si", "Si", "Si", "Si", "Si", "Si", "Si", "Si", "Si", "Si", "Si", "Si", "Si", "Si", "Si", "Si", "Si", "Si", "Zr", "Zr", "Zr", "Zr", "Zr", "Zr", "Zr", "Zr", "Zr", "Zr", "Zr", "S", "S", "S", "S", "S", "S", "S", "S", "S", "S", "S", "S", "S", "S", "S", "S", "S", "S", "S", "S", "S", "S", "Zr", "Zr", "Zr", "Zr", "Zr", "Zr", "Zr", "Zr", "Zr", "Zr", "Zr", "Si", "Si", "Si", "Si", "Si", "Si", "Si", "Si", "Si", "Si", "Si", "Si", "Si", "Si", "Si", "Si", "Si", "Si", "Si", "Si", "Si", "Si", "Zr", "Zr", "Zr", "Zr", "Zr", "Zr", "Zr", "Zr", "Zr", "Zr", "Zr", "S", "S", "S", "S", "S", "S", "S", "S", "S", "S", "S"], "positions_A": [[-16.326, 6.746, 26.228], [-16.326, 8.575, 27.792], [-16.326, 8.58, 24.662], [-17.912, 9.492, 26.235], [-17.905, 11.322, 27.795], [-17.919, 11.323, 24.666], [-19.497, 12.237, 26.245], [-19.484, 14.068, 27.804], [-19.512, 14.066, 24.676], [-21.082, 14.981, 26.258], [-21.065, 16.815, 27.815], [-21.101, 16.808, 24.691], [-13.156, 6.752, 26.25], [-13.17, 8.578, 27.819], [-13.136, 8.589, 24.698], [-14.74, 9.495, 26.24], [-14.754, 11.32, 27.809], [-14.72, 11.331, 24.685], [-16.325, 12.238, 26.231], [-16.336, 14.063, 27.8], [-16.309, 14.073, 24.673], [-17.91, 14.982, 26.227], [-17.917, 16.808, 27.794], [-17.901, 16.816, 24.665], [-9.985, 6.749, 26.281], [-9.989, 8.579, 27.845], [-9.986, 8.576, 24.716], [-11.57, 9.497, 26.277], [-11.579, 11.325, 27.842], [-11.567, 11.328, 24.714], [-13.156, 12.243, 26.27], [-13.167, 14.07, 27.836], [-13.148, 14.078, 24.711], [-14.741, 14.988, 26.26], [-14.754, 16.814, 27.828], [-14.726, 16.825, 24.706], [-6.819, 6.745, 26.272], [-6.801, 8.581, 27.827], [-6.839, 8.568, 24.706], [-8.404, 9.489, 26.282], [-8.387, 11.326, 27.836], [-8.419, 11.309, 24.716], [-9.987, 12.235, 26.285], [-9.976, 14.07, 27.842], [-9.996, 14.054, 24.719], [-11.57, 14.981, 26.284], [-11.567, 16.814, 27.845], [-11.575, 16.804, 24.718], [-6.046, 8.991, 21.366], [-4.03, 5.992, 21.371], [-2.018, 2.995, 21.374], [-0.004, -0.003, 21.37], [-10.949, 9.976, 21.38], [-8.935, 6.995, 21.378], [-6.918, 4.008, 21.37], [-4.897, 1.012, 21.364], [-13.834, 7.975, 21.365], [-11.814, 4.974, 21.366], [-9.795, 1.98, 21.373], [-6.484, 6.492, 20.408], [-4.466, 3.498, 20.41], [-2.449, 0.502, 20.412], [-3.602, 8.483, 20.413], [-11.381, 7.484, 20.41], [-9.364, 4.491, 20.41], [-7.348, 1.497, 20.409], [-8.501, 9.484, 20.408], [-1.585, 5.486, 20.412], [-12.246, 2.491, 20.41], [-13.398, 10.477, 20.41], [-5.042, 7.487, 18.243], [-3.025, 4.492, 18.243], [-1.009, 1.497, 18.244], [-14.84, 9.481, 18.244], [-9.941, 8.484, 18.244], [-7.924, 5.491, 18.244], [-5.907, 2.497, 18.244], [-7.059, 10.482, 18.244], [-12.822, 6.486, 18.244], [-10.805, 3.492, 18.244], [-8.788, 0.498, 18.244], [-7.492, 7.986, 18.253], [-5.474, 4.992, 18.253], [-3.457, 1.997, 18.253], [-4.61, 9.982, 18.253], [-12.39, 8.982, 18.254], [-10.373, 5.988, 18.254], [-8.356, 2.994, 18.254], [-9.509, 10.98, 18.253], [-2.593, 6.986, 18.253], [-13.255, 3.991, 18.253], [-11.238, 0.997, 18.253], [-6.051, 8.983, 16.064], [-4.034, 5.989, 16.064], [-2.017, 2.994, 16.064], [0.0, 0.0, 16.064], [-10.949, 9.982, 16.064], [-8.932, 6.987, 16.064], [-6.915, 3.993, 16.064], [-4.898, 0.998, 16.064], [-13.831, 7.985, 16.064], [-11.814, 4.991, 16.064], [-9.797, 1.996, 16.064], [-6.483, 6.488, 15.194], [-4.466, 3.494, 15.194], [-2.449, 0.499, 15.194], [-3.602, 8.484, 15.194], [-11.382, 7.486, 15.194], [-9.365, 4.492, 15.194], [-7.348, 1.497, 15.194], [-8.5, 9.482, 15.194], [-1.585, 5.49, 15.194], [-12.246, 2.495, 15.194], [-13.398, 10.481, 15.194], [-6.051, 8.983, 13.222], [-4.034, 5.989, 13.222], [-2.017, 2.994, 13.222], [0.0, 0.0, 13.222], [-10.949, 9.982, 13.222], [-8.932, 6.987, 13.222], [-6.915, 3.993, 13.222], [-4.898, 0.998, 13.222], [-13.831, 7.985, 13.222], [-11.814, 4.991, 13.222], [-9.797, 1.996, 13.222], [-6.483, 6.488, 12.352], [-4.466, 3.494, 12.352], [-2.449, 0.499, 12.352], [-3.602, 8.484, 12.352], [-11.382, 7.486, 12.352], [-9.365, 4.492, 12.352], [-7.348, 1.497, 12.352], [-8.5, 9.482, 12.352], [-1.585, 5.49, 12.352], [-12.246, 2.495, 12.352], [-13.398, 10.481, 12.352], [-5.042, 7.486, 10.167], [-3.026, 4.492, 10.167], [-1.008, 1.497, 10.167], [-14.839, 9.482, 10.167], [-9.941, 8.484, 10.167], [-7.924, 5.49, 10.167], [-5.907, 2.495, 10.167], [-7.059, 10.481, 10.167], [-12.822, 6.488, 10.167], [-10.805, 3.494, 10.167], [-8.788, 0.499, 10.167], [-7.492, 7.985, 10.167], [-5.475, 4.991, 10.167], [-3.458, 1.996, 10.167], [-4.61, 9.982, 10.167], [-12.39, 8.983, 10.167], [-10.373, 5.989, 10.167], [-8.356, 2.994, 10.167], [-9.509, 10.98, 10.167], [-2.593, 6.987, 10.167], [-13.254, 3.993, 10.167], [-11.238, 0.998, 10.167], [-6.051, 8.983, 8.005], [-4.034, 5.989, 8.005], [-2.017, 2.994, 8.005], [0.0, 0.0, 8.005], [-10.949, 9.982, 8.005], [-8.932, 6.987, 8.005], [-6.915, 3.993, 8.005], [-4.898, 0.998, 8.005], [-13.831, 7.985, 8.005], [-11.814, 4.991, 8.005], [-9.797, 1.996, 8.005], [-6.483, 6.488, 7.036], [-4.466, 3.494, 7.036], [-2.449, 0.499, 7.036], [-3.602, 8.484, 7.036], [-11.382, 7.486, 7.036], [-9.365, 4.492, 7.036], [-7.348, 1.497, 7.036], [-8.5, 9.482, 7.036], [-1.585, 5.49, 7.036], [-12.246, 2.495, 7.036], [-13.398, 10.481, 7.036]]}}], "run_times": ["starting structure from the learned potential PET-MAD (180 atoms): 56 s on 16 vCPUs (Intel Xeon).", "r²SCAN+rVV10 relaxation in our DFT code (180 atoms): 601 s on 60 vCPUs (AMD EPYC).", "r²SCAN+rVV10 single point in our DFT code (180 atoms): 218 s on 60 vCPUs (AMD EPYC).", "r²SCAN+rVV10 single points on the whole and its two parts in our DFT code (180 atoms): 201 s on 60 vCPUs (AMD EPYC)."]}